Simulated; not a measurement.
{"formula": "C17H14ClCuN5O2", "space_group": "P-1", "property": "orbital make-up of the electronic states", "method": {"name": "r²SCAN+rVV10, with Löwdin's projections of the states", "program": "our DFT code", "known_error": "In our tests on 61 crystals, our DFT code and VASP agreed within 0.05 eV on a centre and 1 point on a share nine times in ten, but another choice of orbitals often changes a share by 10 to 60% of itself, and typically moves a centre by 0.1 eV, or by 0.3 for an early metal's d and 0.7 for a metal's p."}, "notes": ["Our DFT code projects the states on free atoms' orbitals, made orthogonal by Löwdin's method, and our own script averages over energy, so counts and shares are approximate.", "A shell's centre is the mean energy of the middle 80% of its filled states, over all its element's atoms, and its marks are the means around their 10% and 90% points. Its count includes its share of the bonds, so a formally empty shell has one too.", "What a shell has below the lowest energy that is counted, as in the 2s bands of N, O and F, is left out, so its count can be short.", "Energies are from the valence-band top, and states are counted down to −12 eV. A shell may have gaps between its marks, so its centre is a mean and needn't be a level. Weight in a distant band can pull a mark far out, and the centre too.", "The shares of the highest filled and the lowest empty state are means over any states that are degenerate with them. Those within 0.3 eV can differ, since a flatter band nearby can outweigh that state.", "The rest of the states lies in shells that aren't named, such as most elements' outer s, or in no orbital, as between the atoms. Most metals' empty p shells aren't projected on, so their neighbours' counts and shares take in part of that weight.", "The remaining notes are on the crystal's structure and ground state.", "r²SCAN binds monovalent Cu in halides too weakly against divalent Cu and the metal, by 0.3 to 0.5 eV for each Cu atom in our tests against measurement. So it makes the real CuCl, CuBr and CuI unstable, and halides with less Cu too stable.", "Without a U, the gap in r²SCAN+rVV10 of a compound with moments on an open d shell can be several times too narrow.", "r²SCAN+rVV10 can choose the wrong magnetic order, or give one to a crystal that really has none."], "caution": "The crystal's structure or ground state is in some doubt; see the notes after the results.", "values": {"filled_shells": {"Cu 3d": {"electrons_per_atom": 9.3, "centre_eV": -2.76, "lower_mark_eV": -5.0, "upper_mark_eV": -1.2}, "C 2p": {"electrons_per_atom": 2.6, "centre_eV": -5.54, "lower_mark_eV": -9.6, "upper_mark_eV": -2.0}, "O 2p": {"electrons_per_atom": 4.6, "centre_eV": -3.53, "lower_mark_eV": -7.4, "upper_mark_eV": -1.2}, "N 2p": {"electrons_per_atom": 3.7, "centre_eV": -4.9, "lower_mark_eV": -8.9, "upper_mark_eV": -1.3}, "H 1s": {"electrons_per_atom": 0.6, "centre_eV": -6.2, "lower_mark_eV": -9.6, "upper_mark_eV": -3.1}, "Cl 3p": {"electrons_per_atom": 5.6, "centre_eV": -2.14, "lower_mark_eV": -4.0, "upper_mark_eV": -1.2}}, "shares_within_0.3_eV_of_the_valence_band_top_percent": {"N 2p": 44, "C 2p": 40, "Cu 3d": 9, "O 2p": 4, "Cl 3p": 1, "the rest": 2}, "shares_within_0.3_eV_of_the_conduction_band_bottom_percent": {"Cu 3d": 55, "N 2p": 17, "Cl 3p": 11, "C 2p": 5, "H 1s": 1, "the rest": 10}, "shares_of_the_highest_filled_state_percent": {"N 2p": 45, "C 2p": 39, "Cu 3d": 10, "O 2p": 3, "Cl 3p": 1, "the rest": 2}, "shares_of_the_lowest_empty_state_percent": {"Cu 3d": 55, "N 2p": 16, "Cl 3p": 11, "C 2p": 5, "H 1s": 1, "the rest": 10}, "other_spins_edge_below_the_valence_band_top_eV": 0.08, "other_spins_edge_above_the_conduction_band_bottom_eV": 0.78, "top_and_bottom_have_opposite_spins": false}, "structure": {"cell": {"a": 7.267, "b": 9.877, "c": 11.961, "alpha": 108.62, "beta": 90.44, "gamma": 100.32}, "sites": [["Cu", "2i", 0.0831, 0.1656, 0.3041], ["C", "2i", 0.0265, 0.8423, 0.2572], ["C", "2i", 0.0482, 0.7195, 0.2865], ["C", "2i", 0.1407, 0.7367, 0.3925], ["C", "2i", 0.1767, 0.9269, 0.9196], ["C", "2i", 0.1882, 0.9943, 0.4318], ["C", "2i", 0.2146, 0.8774, 0.4691], ["C", "2i", 0.2238, 0.3842, 0.0449], ["C", "2i", 0.262, 0.1398, 0.5034], ["C", "2i", 0.2775, 0.9192, 0.015], ["C", "2i", 0.2988, 0.3838, 0.5254], ["C", "2i", 0.315, 0.908, 0.5801], ["C", "2i", 0.3231, 0.0427, 0.1147], ["C", "2i", 0.3355, 0.7836, 0.0123], ["C", "2i", 0.3638, 0.1674, 0.6115], ["C", "2i", 0.3878, 0.0473, 0.6484], ["C", "2i", 0.4053, 0.4217, 0.6328], ["C", "2i", 0.4383, 0.3139, 0.6761], ["O", "2i", 0.3017, 0.3847, 0.9363], ["O", "2i", 0.4334, 0.7804, 0.0975], ["N", "2i", 0.0938, 0.9236, 0.8346], ["N", "2i", 0.0946, 0.9759, 0.3284], ["N", "2i", 0.2305, 0.2465, 0.4618], ["N", "2i", 0.2796, 0.665, 0.9176], ["N", "2i", 0.3525, 0.1462, 0.1988], ["H", "2i", 0.0117, 0.3875, 0.7737], ["H", "2i", 0.0506, 0.168, 0.8239], ["H", "2i", 0.1378, 0.278, 0.0376], ["H", "2i", 0.1345, 0.4656, 0.0679], ["H", "2i", 0.1544, 0.6425, 0.4173], ["H", "2i", 0.199, 0.6665, 0.8485], ["H", "2i", 0.2656, 0.4653, 0.49], ["H", "2i", 0.3076, 0.5679, 0.9194], ["H", "2i", 0.3323, 0.4109, 0.1167], ["H", "2i", 0.3331, 0.8176, 0.6096], ["H", "2i", 0.4038, 0.3291, 0.9254], ["H", "2i", 0.459, 0.5358, 0.6807], ["H", "2i", 0.4638, 0.0704, 0.7329], ["H", "2i", 0.4792, 0.6608, 0.2415], ["Cl", "2i", -0.0047, 0.6197, 0.6806]], "relaxed_in": "r²SCAN+rVV10", "starting_structure": "a measured one from the Crystallography Open Database"}, "ground_state": {"method": "r²SCAN+rVV10", "program": "our DFT code", "energy_above_hull_meV_per_atom": 237, "magnetic_order": "ferromagnetic", "kind_of_order_is_decided_in_this_method": false}, "notes_on_the_results": {"notes": ["The remaining notes are on the crystal's structure and ground state.", "The magnetic order is undecided, since the lowest states are too close to rank with confidence."]}, "run_times": {"this_property": ["Our DFT code, r²SCAN+rVV10 single point with density of states (80 atoms, 36 k-points, 240-point k-mesh for the density of states, spin-polarised): 11 min on 16 vCPUs (Intel Xeon)."]}}